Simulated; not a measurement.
{"formula": "CdInCl3", "space_group": "Pnma", "property": "orbital make-up of the electronic states", "method": {"name": "r²SCAN+rVV10, with Löwdin's projections of the states", "program": "our DFT code", "known_error": "In our tests on 61 crystals, our DFT code and VASP agreed within 0.05 eV on a centre and 1 point on a share nine times in ten, but another choice of orbitals often changes a share by 10 to 60% of itself, and typically moves a centre by 0.1 eV, or by 0.3 for an early metal's d and 0.7 for a metal's p."}, "notes": ["Our DFT code projects the states on free atoms' orbitals, made orthogonal by Löwdin's method, and our own script averages over energy, so counts and shares are approximate.", "A shell's centre is the mean energy of the middle 80% of its filled states, over all its element's atoms, and its marks are the means around their 10% and 90% points. Its count includes its share of the bonds, so a formally empty shell has one too.", "In our tests against measurement (in arXiv:1505.05245 and arXiv:2007.11150), r²SCAN put the d states of Zn and Cd 1.6 to 3.2 eV too high.", "Energies are from the valence-band top, and states are counted down to −17 eV. A shell may have gaps between its marks, so its centre is a mean and needn't be a level. Weight in a distant band can pull a mark far out, and the centre too.", "The shares of the highest filled and the lowest empty state are means over any states that are degenerate with them. Those within 0.3 eV can differ, since a flatter band nearby can outweigh that state.", "The rest of the states lies in shells that aren't named, such as most elements' outer s, or in no orbital, as between the atoms. Most metals' empty p shells aren't projected on, so their neighbours' counts and shares take in part of that weight.", "These states are calculated without spin–orbit coupling, which would split In 5p.", "The remaining notes are on the crystal's structure and ground state.", "The gap of a halide in r²SCAN+rVV10 is typically 25 to 35% too narrow, by our tests."], "structure": {"cell": {"a": 8.95, "b": 3.906, "c": 14.715}, "sites": [["Cd", "4c", 0.1681, 0.25, 0.0558], ["In", "4c", 0.4478, 0.25, 0.8222], ["Cl", "4c", 0.0229, 0.25, 0.8967], ["Cl", "4c", 0.1653, 0.25, 0.4957], ["Cl", "4c", 0.2895, 0.25, 0.2128]], "relaxed_in": "r²SCAN+rVV10", "starting_structure": "a calculated one from the Open Quantum Materials Database"}, "values": {"filled_shells": {"Cd 4d": {"electrons_per_atom": 10.0, "centre_eV": -8.13, "lower_mark_eV": -8.3, "upper_mark_eV": -7.6}, "In 5s": {"electrons_per_atom": 1.9, "centre_eV": -2.19, "lower_mark_eV": -4.9, "upper_mark_eV": -0.4}, "In 5p": {"electrons_per_atom": 0.8, "centre_eV": null, "lower_mark_eV": null, "upper_mark_eV": -1.9}, "Cl 3p": {"electrons_per_atom": 5.6, "centre_eV": -3.08, "lower_mark_eV": -4.8, "upper_mark_eV": -1.8}}, "shares_within_0.3_eV_of_the_valence_band_top_percent": {"In 5s": 52, "Cl 3p": 43, "In 5p": 2, "the rest": 2}, "shares_within_0.3_eV_of_the_conduction_band_bottom_percent": {"In 5p": 79, "Cl 3p": 8, "In 5s": 1, "the rest": 12}, "shares_of_the_highest_filled_state_percent": {"In 5s": 50, "Cl 3p": 45, "In 5p": 3, "the rest": 2}, "shares_of_the_lowest_empty_state_percent": {"In 5p": 81, "Cl 3p": 7, "the rest": 12}}, "ground_state": {"method": "r²SCAN+rVV10", "program": "our DFT code", "energy_above_hull_meV_per_atom": 0, "magnetic_order": "none"}, "notes_on_the_results": {"notes": ["Part of In 5p lies far down, among the s bands, which pull its lower mark down to −15.4 eV, and can pull its centre too, which comes out at −5.73 eV, so neither is given as a value."]}, "run_times": {"this_property": ["Our DFT code, r²SCAN+rVV10 single point with density of states (20 atoms, 63 k-points, 392-point k-mesh for the density of states): 61 s on 16 vCPUs (Intel Xeon)."]}}